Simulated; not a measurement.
{"formula": "GaNH2", "space_group": "P3m1", "property": "effective masses", "method": {"name": "r²SCAN+rVV10 without spin–orbit coupling or phonons, as the bare bands' conductivity masses, averaged over each edge's carriers at 300 K", "program": "The DFT code and BoltzTraP2 26.3.1", "known_error": "In our tests against HSE06 with spin–orbit coupling, r²SCAN's mean masses were 8% off for the electrons of 12 semiconductors and 13% off for the holes of nine, which were mostly too light."}, "notes": ["A carrier's mass is the harmonic mean over directions.", "The distance to the next band is the least at one k-point, among the states within 0.1 eV of the edge.", "Values are capped at 50 mₑ. A heavier mass is only rough, and the interpolation's noise can make it far too light.", "The remaining notes are on the crystal's structure and ground state.", "The gap in r²SCAN+rVV10 is typically 20 to 30% too narrow, by our tests."], "structure": {"cell": {"a": 3.183, "c": 4.639}, "sites": [["Ga", "1a", 0, 0, 0], ["N", "1b", "1/3", "2/3", 0.1388], ["H", "1a", 0, 0, 0.6624], ["H", "1b", "1/3", "2/3", 0.359]], "relaxed_in": "r²SCAN+rVV10", "starting_structure": "a calculated one from the Alexandria database"}, "values": {"electron_mass_mₑ": 0.31, "electron_masses_by_direction_mₑ": {"in the ab plane": 0.29, "along c": 0.37}, "electron_density_of_states_mass_mₑ": 0.31, "effective_density_of_conduction_states_at_300_K_per_cm3": 4.3e+18, "conduction_bottom_at": "A", "distance_to_the_next_conduction_band_eV": 4.85, "hole_mass_mₑ": 1.2, "hole_masses_by_direction_mₑ": {"in the ab plane": 0.79, "along c": "over 50"}, "hole_density_of_states_mass_mₑ": 5.1, "effective_density_of_valence_states_at_300_K_per_cm3": 2.9e+20, "valence_top_at": "A", "distance_to_the_next_valence_band_eV": 0.0}, "ground_state": {"method": "r²SCAN+rVV10", "program": "dft", "energy_above_hull_meV_per_atom": 0, "magnetic_order": "none"}, "notes_on_the_results": {"notes": ["Holes, whose edge lies at A: 0.79 mₑ in the ab plane and 430 along c, with a harmonic mean of 1.18. Their density-of-states mass, with all bands and valleys, is 5.07 mₑ. Two bands meet at the edge, to within 5 meV."]}, "run_times": {"this_property": ["r²SCAN+rVV10 single point with band energies, 5 runs (4 atoms, 240 k-points): from 4 s (bands at 235 k-points) to 7 s (bands at 320 k-points) on 4 vCPUs (AMD EPYC), summing to 28 s.", "BoltzTraP2, band interpolation and Boltzmann transport (4 atoms, 3 bands, 537 irreducible k-points): 16 s on 4 vCPUs (AMD EPYC).", "Together these used 2.9 vCPU-minutes."]}}